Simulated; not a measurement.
{"formula": "SrMgB2O5", "space_group": "P2_1/c", "property": "point defect", "of": {"defect": "B vacancy", "site": ["B", "4e", 0.183, 0.0904, 0.4325]}, "method": {"name": "r²SCAN supercell at one k-point, searched from several starting structures in PBEsol, corrected for its size, and set against HSE06's band edges", "program": "VASP 6.6.1, with our DFT code for the band edges and the permittivity, and pydefect 0.10.1 for the correction"}, "notes": ["At a charge of −1 or above, the vacancy's holes can bond the anions around it in many ways. So further starting structures brought those anions together, or moved one towards the empty site. The most promising new structures, if any, were also relaxed in r²SCAN, and count where it finds them clearly lower. A still lower one isn't ruled out.", "The remaining notes are on the crystal's structure and ground state.", "The gap in r²SCAN is typically 20 to 30% too narrow, by our tests."], "structure": {"cell": {"a": 6.466, "b": 5.333, "c": 12.036, "beta": 102.59}, "sites": [["Sr", "4e", 0.1852, 0.1097, 0.1905], ["Mg", "4e", 0.347, 0.5857, 0.3945], ["B", "4e", 0.183, 0.0904, 0.4325], ["B", "4e", 0.3558, 0.6334, 0.1172], ["O", "4e", 0.1281, 0.1817, 0.8845], ["O", "4e", 0.1514, 0.6226, 0.8699], ["O", "4e", 0.2849, 0.082, 0.5493], ["O", "4e", 0.3774, 0.6036, 0.2303], ["O", "4e", 0.3978, 0.6493, 0.5666]], "relaxed_in": "r²SCAN", "starting_structure": "a calculated one from the Materials Project"}, "values": {"host_band_gap_eV": 6.62, "stable_charges": [2, 1, 0, -1, -2, -3], "transition_levels": [{"charges": "+2/+1", "above_valence_band_eV": 0.5, "below_conduction_band_eV": 6.12}, {"charges": "+1/0", "above_valence_band_eV": 1.74, "below_conduction_band_eV": 4.88}, {"charges": "0/-1", "above_valence_band_eV": 2.6, "below_conduction_band_eV": 4.03}, {"charges": "-1/-2", "above_valence_band_eV": 3.7, "below_conduction_band_eV": 2.92}, {"charges": "-2/-3", "above_valence_band_eV": 3.8, "below_conduction_band_eV": 2.82}], "formation_energy_with_fermi_level_at_valence_band_top_eV": {"+2": 1.81, "+1": 2.31, "0": 4.05, "-1": 6.65, "-2": 10.35, "-3": 14.15}, "formation_energy_with_fermi_level_in_mid_gap_eV": 3.34, "growth_for_these_energies": {"favours_the_defect": "most", "chemical_potentials_from_elements_at_0_K_eV": {"B": -5.06}, "in_equilibrium_with": ["O₂ gas at 1000 K and 1 bar", "solid Mg₂B₂O₅ from the Materials Project", "solid SrB₄O₇ from the Materials Project", "solid Sr₂Mg(BO₃)₂ from the Materials Project"]}, "opposite_growth": {"chemical_potentials_from_elements_at_0_K_eV": {"B": -0.17}, "in_equilibrium_with": ["solid Mg₂B₂O₅ from the Materials Project", "solid SrB₄O₇ from the Materials Project", "solid Sr₂Mg(BO₃)₂ from the Materials Project", "solid SrB₆ from the Materials Project"], "adds_to_formation_energy_eV": 4.89}, "unpaired_electrons": {"+2": 1, "+1": 0, "0": 1, "-1": 0, "-2": 1, "-3": 0}, "capture_of_a_carrier": {"charge_before": -2, "captures": "hole", "zero_phonon_line_eV": 3.7, "relaxation_energy_eV": 2.49, "mean_phonon_energy_meV": 29, "huang_rhys_factor": 86.8, "classical_barrier_to_nonradiative_capture_eV": 0.15, "emission_peak_if_radiative_eV": 1.21, "emission_width_at_300_K_eV": 0.89}}, "ground_state": {"method": "r²SCAN", "program": "our DFT code", "energy_above_hull_meV_per_atom": 0, "magnetic_order": "none"}, "notes_on_the_results": {"notes": ["Charges from +3 to −3 were calculated, in a supercell of 144 atoms whose images lie 12.4 Å apart. There, at one mean-value k-point, away from Γ, VASP relaxed 48 defect structures with PBEsol, and then, with r²SCAN, the best at each charge that the defect held. A relaxation stops, often at its first step in the second functional, once it is predicted to gain under 4 meV more in the first or 8 meV in the second, and that gain is counted. One that runs out of steps may have up to 50 meV left. The size correction (after Kumagai and Oba) uses a static permittivity of 6.9 to 9.0 by axis. Of two sites it is on the one that is lowest at a charge of −3, by 0.24 eV in PBEsol. Its other charges were started only there, and on another site its levels may differ.", "Aligned by the mean electrostatic potential, HSE06's valence-band top lies 0.85 eV below r²SCAN's, and its conduction-band bottom 0.26 eV above r²SCAN's, whose gap is 5.51 eV with the supercell's settings. Unless it is said below, a deep level stays put while those edges move, so its depth changes by that edge's shift.", "At a charge of −3, one Sr atom nearby moves 2.1 Å towards the site, and then has 4 O at 2.25 to 2.57 Å. At a charge of −2, with one unpaired electron and 94% of the atoms' spin on two O, one O atom nearby moves 1.0 Å away from the site, and then has 1 B at 1.34 Å and 1 Mg at 2.01 Å. At a charge of −1, one O atom nearby moves 1.0 Å away from the site, and then has 1 B at 1.34 Å and 1 Mg at 2.01 Å, and two O have formed a bond of 1.52 Å. At a charge of 0, with one unpaired electron and 89% of the atoms' spin on two O, its 3 nearest O (at first 1.35 to 1.42 Å away) move by up to 0.6 Å outwards and 0.7 Å inwards, and two O have formed a bond of 1.35 Å. At a charge of +1, one O atom nearby moves 1.2 Å, into the empty site, and then has 2 O at 1.41 to 1.54 Å.", "At a charge of −2 the defect can capture a hole from the valence-band top, which frees 3.70 eV. The atoms then move, by 5.2 amu^½ Å in mass-weighted distance, and give 2.49 eV to phonons, so the emission peaks at 1.21 eV. Of that relaxation, 0.38 eV is the correction for the cell's size, mostly for the ions' polarisation beyond it. The motion and its forces are only those within the cell. By the forces that set off that motion, the phonons' mean energy is 29 meV, and so the Huang–Rhys factor is 87. That makes the band 0.63 eV wide at half its height in the cold, and 0.89 eV at 300 K. The two states' parabolas cross 0.15 eV up, which is the classical barrier to capture without light. Any error in HSE06's gap passes into these energies. Stiff modes rule the phonons' mean energy, so the Huang–Rhys factor is a lower bound. The hole is taken from its band's edge, though by this method it first traps itself in this crystal, by 1.12 eV, which would lower the zero-phonon line by as much. In our tests in GaN, this method's emission peaks were 0.15 to 0.9 eV too low.", "O₂ is taken as no richer than at 1000 K and 1 bar, and all else is at 0 K. With the Fermi level less than 1.91 eV below the conduction-band bottom its energy is below zero, so it would form until it had pushed the Fermi level back.", "The size correction reaches 1.8 eV, so the energy at a charge of −3 is less sure. The level (+2/+1) lies inside r²SCAN's own valence band, and would leave the gap if it moved with that edge to HSE06's. By this method, the last hole at a charge of +2 is bound hardly more deeply, if at all, than one that traps itself in the perfect crystal, which gains 1.12 eV with its self-interaction avoided. So it may belong or pass to the host, and that charge may not be stable. The charge −2 is stable by only 0.05 eV, which is within this method's error, so it may not be stable at all. Its structure at a charge of +2 isn't described here, and may differ by bonds that are broken or made. Only the nearest neighbours are listed, so longer bonds may be left out. HSE06 often makes so wide a gap too narrow, by a few tenths of an eV or, in the widest, by over 2 eV, so levels may lie further from one edge or both than is given, and one just inside the true gap may be missed. The edges' error also passes into the formation energies of charged states, and of those with a shallow or localised carrier."], "on_the_method": {"known_error": "This sort of defect wasn't checked systematically, but donors' levels deeper than 0.1 eV were 0.4 eV from measured ones on average, and anion vacancies' 0.6 eV; formation energies were 0.5 eV off for Schottky and Frenkel pairs, nearly all in halides, and a like calculation of neutral oxygen vacancies was 0.8 eV off."}}, "run_times": {"this_property": ["Our DFT code, r²SCAN single point (36 atoms, 24 k-points): 11 s on 4 vCPUs (AMD EPYC).", "Our DFT code, HSE06 single point with band energies (36 atoms, 12 k-points, bands at 2 k-points): 89 s on 16 vCPUs (AMD EPYC).", "Our DFT code, r²SCAN single point with band energies (36 atoms, 60 k-points, bands at 4 k-points): 10 s on 16 vCPUs (AMD EPYC).", "Our DFT code, r²SCAN DFPT Γ-point phonons, permittivity and Born charges with their ground state (36 atoms, 24 k-points, further k-points of its own for the field's response): 1.8 min on 16 vCPUs (AMD EPYC).", "pydefect, finite-size charge corrections, 52 runs: 2 to 4 s each on 4 vCPUs, summing to 2.4 min.", "Its runs, timed or not, include those on the perfect crystal, and any on an element, but not those behind its hull of competing phases."]}}